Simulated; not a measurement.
{"material": "amorphous Pd₈₀Si₂₀", "nominal_atomic_percent": {"Pd": 80.0, "Si": 20.0}, "how_its_cells_were_made": "The learned potential PET-MAD-S 1.6 cooled 6 melts of about 100 atoms (starting temperature 1700 to 2000 K) at 19 to 22 K/ps, with its pressure corrected to DFT's, to 45% of their starting temperature, and then to 300 K in a few ps. VASP, in r²SCAN at one k-point, without spin, then relaxed each glass's atoms and volume at 0 K. So fast a quench leaves more disorder than a real glass has, and the composition may really crystallise or unmix.", "cell": "Number 5 of 6. One cell's values scatter about the glass's.", "atoms_in_the_cell": {"Pd": 80, "Si": 20}, "structure": {"method": "A learned potential's quench, relaxed in r²SCAN by VASP.", "cubic_cell_side_angstrom": 11.398, "positions_angstrom": {"Pd": [[10.18, 8.05, 2.29], [0.47, 1.39, 8.49], [8.08, 9.92, 2.0], [8.73, 7.76, 8.63], [0.31, 4.16, 8.01], [7.78, 0.18, 4.68], [7.39, 2.59, 6.32], [4.12, 5.37, 9.66], [3.01, 10.28, 10.93], [9.13, 7.4, 4.8], [4.17, 9.69, 4.11], [1.65, 5.9, 10.92], [8.98, 9.64, 6.59], [11.07, 5.63, 1.48], [5.32, 9.27, 1.53], [7.27, 1.21, 2.1], [10.97, 10.64, 1.53], [4.72, 11.19, 8.83], [4.81, 7.1, 3.23], [4.5, 2.53, 9.31], [6.92, 8.88, 4.36], [5.68, 3.11, 1.31], [10.87, 6.49, 6.77], [5.98, 0.14, 11.36], [8.11, 5.6, 6.98], [0.39, 6.61, 4.17], [8.93, 2.64, 3.82], [5.25, 0.7, 5.64], [3.85, 8.5, 8.54], [6.12, 7.02, 8.46], [7.01, 1.4, 8.99], [2.0, 10.43, 8.26], [0.09, 0.96, 3.69], [3.04, 1.31, 7.26], [10.25, 2.54, 1.44], [10.79, 6.97, 10.18], [3.33, 4.23, 0.68], [11.24, 8.84, 8.11], [0.32, 10.83, 6.16], [5.37, 4.89, 5.87], [3.71, 7.65, 11.3], [2.86, 5.96, 5.2], [4.96, 7.7, 5.9], [2.22, 8.53, 6.1], [9.18, 3.08, 8.42], [6.11, 2.91, 4.0], [2.3, 6.41, 2.27], [4.54, 1.0, 2.88], [3.65, 1.48, 0.31], [8.07, 5.52, 10.31], [10.02, 4.06, 5.79], [5.65, 5.84, 0.59], [9.4, 9.11, 11.02], [1.79, 6.6, 8.25], [0.92, 2.38, 5.87], [7.98, 2.86, 11.08], [9.64, 11.29, 8.71], [0.87, 1.31, 0.1], [7.7, 5.08, 4.44], [3.97, 4.51, 3.18], [6.93, 7.95, 11.02], [6.44, 4.16, 8.36], [0.26, 10.37, 10.33], [2.18, 2.33, 2.48], [2.96, 4.14, 7.38], [0.31, 3.85, 3.57], [2.32, 10.99, 2.04], [10.66, 4.08, 10.59], [2.5, 0.24, 4.8], [1.16, 9.23, 3.62], [9.95, 10.05, 4.08], [8.81, 0.32, 11.38], [7.32, 10.08, 9.37], [8.38, 4.67, 1.7], [1.07, 8.42, 0.77], [7.45, 7.19, 2.33], [3.48, 2.79, 5.01], [6.19, 9.89, 6.92], [1.95, 3.3, 9.94], [9.81, 1.28, 6.26]], "Si": [[3.74, 10.35, 6.55], [1.06, 3.71, 0.91], [5.93, 3.98, 10.59], [7.39, 7.82, 6.55], [7.79, 0.31, 7.13], [4.03, 6.26, 7.45], [3.06, 8.63, 2.15], [9.08, 6.91, 0.57], [5.24, 9.45, 10.42], [5.03, 2.76, 6.91], [6.13, 10.78, 3.16], [10.19, 1.76, 10.22], [9.44, 0.58, 2.64], [9.84, 5.3, 3.56], [9.79, 5.43, 8.65], [2.56, 0.96, 9.67], [1.65, 8.39, 9.82], [11.19, 8.6, 5.59], [0.98, 4.73, 5.77], [6.15, 5.06, 2.74]]}}, "density": {"method": "The volume that VASP's r²SCAN gave after the learned potential's quench.", "known_error": "Against 31 measured amorphous metals it was 3% high on average, and its root-mean-square error in a change was 9%.", "g_per_cm3": 10.2}, "resistivity": {"method": "Calculated by the Kubo–Greenwood formula, in r²SCAN without spin, by our plane-wave PAW DFT code, at 500 eV on a shifted 3×3×3 mesh. The formula's delta function is broadened to a half-width of 0.1 eV at 1/e of its height. The conductivity is averaged over the axes. The structure is VASP's relaxed one, with no thermal motion, so the temperature enters only by the Fermi function. Spin–orbit coupling, localisation beyond the cell, and a real sample's impurities, voids and surfaces are left out.", "known_error": "It narrowly missed our bar on 93 measured amorphous metals with under 40% of Mn, Fe and Co. It was about 10% low on average, and the root-mean-square error of the logarithm was 26% (32% among films), against 53% for one constant. By a split made afterwards, the 71 that are based on transition metals give 21% against 28%, with 83% of clearly different pairs in the right order, where our bar is 85%. All ten that measure over 300 µΩ cm came out at 0.4 to 0.7 of that. Only one of the 93 held nitrogen, and none was a boride or phosphide of an early transition metal.", "cautions": ["Some of these results are doubtful; see the notes after them."], "at_300_k_microohm_cm": 98.6, "at_other_broadenings_microohm_cm": {"0.05 eV": 116.0, "0.2 eV": 103.0, "0.4 eV": 123.0}, "notes_on_the_results": {"cautions": ["In this cell, the program found no broadening at which the conductivity is level at 300 K.", "Among the 16 checked alloys that were calculated at under 100 µΩ cm, one constant did nearly as well as this method (27% against 24%), and so good a conductor can need a larger cell."]}}, "density_of_states": {"method": "Our sums over the same levels, in r²SCAN without spin, by our plane-wave PAW DFT code, each broadened by exp(−x²/s²) with s = 0.15 eV, and counting both spins.", "known_error": "It wasn't checked against measurements. A measured Sommerfeld coefficient is larger than the bare one, by the electrons' coupling to vibrations and spins.", "at_the_fermi_level_per_ev_and_atom": 0.39}, "run_times": ["r²SCAN ground state and Kubo–Greenwood sums in our DFT code (100 atoms): 220 s on 16 vCPUs (AMD EPYC)."]}